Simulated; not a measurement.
{"title": "Selective deposition: a molecule's loss from a full layer of SiMe₃(NMe₂) [(dimethylamino)trimethylsilane] on bare cubic TaN(100), distorted, by heat", "notation": "A star marks what is bound to the surface. Where an atom or a bond is called the face's, it may be the layer's.", "scope": "Only a few sorts of loss were searched, and “the by-product” is whatever leaves the layer. The molecule's going back as it came isn't among them. What a scission leaves on the metal wasn't followed further.", "series": [{"series": "Selective deposition: a molecule's loss from a layer of SiMe₃(NMe₂) [(dimethylamino)trimethylsilane] on each surface, by heat", "what_changes": "the surface"}, {"series": "Selective deposition: a molecule's loss from a layer of each inhibitor on bare cubic TaN(100), distorted, by heat", "what_changes": "the inhibitor"}], "method": {"slab": "The slab was cut from the bulk crystal, with 3 atomic layers. The lowest is held at the bulk's places. The best arrangements from annealing with the learned potential PET-MAD-S were at most 0.01 eV lower in DFT. It carries a layer of SiC₅H₁₄N from SiMe₃(NMe₂), held by C–Ta and N–Ta bonds (SiMe₃(NMe₂) → SiC₅H₁₄N* + ½ H₂), with 3 in the cell, or 1.9 per nm². Learned potentials proposed that packing, and it's full by our own criterion. For each sort of loss up to three molecules were tried, from the half that the potential finds better held (or the nearest pairs, for a disulfide), and the easiest is given. A weaker one may go sooner, and the last ones later. For this record DFT relaxed all but the 32 held atoms of the slab's 159 (Ta₄₈Si₃C₁₅H₄₂N₅₁), in a periodic cell of 12.41 by 12.41 Å at 90° (1.54 nm²) that is 25 Å high.", "dft": "Plane-wave PAW DFT, with a cutoff of 510 eV (around which the plane waves fade out), a 3×3 mesh of k-points centred on Γ, Gaussian smearing of 0.2 eV and a dipole correction. Structures were converged on r²SCAN+rVV10's own forces, to 0.03 eV/Å unless a doubt says otherwise, by our optimiser, in which a learned potential only chooses the next point. Each energy is then a single point with a search for lower electronic states, magnetic ones included. The values in optB88-vdW, rev-vdW-DF2 and RPBE are such single points on r²SCAN+rVV10's structures, and not those methods' own minima or saddles. RPBE has no dispersion term, so can put a state that dispersion binds, as it does a large adsorbed molecule, far too high.", "search_for_reactions": "The sorts of reaction were chosen by rule, from the molecule's groups and the face's sites. Each was searched with the potential PET-MAD (PET-MAD-S 1.6, learned from r²SCAN without spin), with D3(BJ) added, from many conformers at a few sites of each kind, by climbing from half-made bonds and by driving them. It would flatten this face, so its forces on the face's atoms were shifted to vanish at DFT's structure. DFT followed the likeliest paths of the likeliest sorts, going by their tops and by how firmly their products are held. A product is its own path's, and a lower one may lie at another site. A saddle has a negative curvature in DFT, and was followed down on both sides. No barrier was searched for between the layer and a path's own start. A lower path, or another reaction altogether, may exist.", "warnings": "The optimiser's points go through the program's interface for dynamics, which can warn of a trajectory's energy whenever the search jumps to an unrelated structure. A real change of electronic state at a given structure shows against its single point, and is then listed as a doubt.", "states": "All of these are r²SCAN+rVV10's, unless a key names another method. An atom's number is its place in the cell, and a bonded neighbour is any atom within about 1.3 times the sum of the covalent radii, which at a saddle can be a mere contact. Energies count from the surface before the step, with any arriving gas far away. An imaginary wavenumber is from DFT's curvature along a direction that the optimiser's model gave, so its size is a lower limit. Atoms' moments are Hirshfeld's. The dipole is the whole cell's, and is positive where its positive end is on top. Lists of vibrations hold the other atoms still, and so can give a smaller imaginary one. Positions are those of the molecule and the atoms that hold it, with the vacuum along +z."}, "known_errors": ["This method's transition states missed our check against measurements: r²SCAN+rVV10 put 18 of 19, mostly of small molecules on silicon and metals, lower against the gas than experiments do, and was off by 0.38 eV on average (76% of their mean size, or 3.7 decades in a rate at 250 °C), and rev-vdW-DF2 by 0.30 eV (59%). A second check judged r²SCAN+rVV10's mean errors by pass marks that we fixed beforehand. Its measurements are mostly of small molecules, and its desorptions mostly of weakly bound ones, near 200 K. The 55 free-energy barriers to desorption from metals were 22% off, mostly too high, which passes, but is no better than guessing one value for all (rev-vdW-DF2 was 30% off, mostly too low, and misses). Without Au and Ag r²SCAN+rVV10's error is 32%, which would miss. The 31 on bare oxides and graphite were 18% off, which passes (rev-vdW-DF2 was 29% off, and misses). The 20 prefactors of desorption were 1.5 decades off, mostly too high, which only just passes, but is no better than guessing one value for all. The 16 free-energy barriers to a first reaction on metals were 26% off, mostly too low, which misses (rev-vdW-DF2 was 26% off, mostly too low, and misses). The 14 free-energy barriers to a layer's decomposition on metals were 51% off, mostly too high, which misses, and is no better than guessing one value for all (rev-vdW-DF2 was 50% off, and misses). The worst was four times too high, in a perfect layer that left its fragments no free site, and 3 more layers gave no value. The 10 chances that a precursor reacts at a collision were 4.2 decades off, too high in 8, which misses, and is no better than guessing one value for all (rev-vdW-DF2 was 4.0 decades off, too high in 8, and misses). About half of those references are our estimates from the dose that saturates a face, whereas the calculation is for its best site. The 12 chances that H₂ or CH₄ reacts at a collision with a metal were 1.6 decades off, too high in 12, which passes (rev-vdW-DF2 was 1.0 decades off, too high in 10, and passes). The 43 full layers' densities were 27% off, which misses. On metals the outcome was right for 42 of 43 molecules that react on heating, and 18 of 27 that leave whole, which misses. Another 5 of its slowest cases hadn't ended. No rate was checked for a precursor of Mo, Ru or Hf, on a native oxide, or for any precursor on a layer.", "Outside the rates, energies are electronic ones, extrapolated to no smearing, with no zero-point, thermal or entropy terms and no spin–orbit coupling. They hold for this slab and coverage, and the slab's size wasn't varied for this case.", "The layer is one small, perfect patch, and its neighbours' rearranging adds noise to every energy. A molecule beside a gap, a step or an earlier loss may go much sooner. One that has made further bonds to the face or to its neighbours, which this layer leaves out, may go much later.", "These are calculated steps on ideal slabs, and no forecast of whether or where a film grows, even where the methods agree. A rule that we built on such steps called 22 of 50 published cases of selective deposition rightly (44%), where always saying “no selectivity” gets 25.", "The TaN(100) slab isn't in its lowest form. The values here count from the slab as it was prepared, unless they say otherwise. We didn't test whether a state has taken a lower form.", "Our TaN(100) has only three planes, which may be too few. "], "doubts": ["Real cubic TaN has vacancies. This perfect, thin slab distorts, which lifts one top N in four and lowers the energy by about 0.17 eV for each top Ta. That pattern is this cell's, not a measured one, and an adsorbate can change it.", "Only the scission of one of each molecule's Si–C bonds was searched. Its other bonds may part far sooner.", "Some of these results are doubtful; see the notes after them."], "reactions": [{"sort": "Si–C scission", "equation": "C₅H₁₄NSi* → CH₂* + C₄H₁₂NSi*", "reacting_bonds": {"where_the_path's_search_began": "with the Si brought to a Ta atom bonded to five N, for the second molecule that was tried", "bonds_to_break": ["Si139–C140"], "pairs_that_the_search_drew_together": ["Si139–Ta75"], "bonds_free_to_break_or_stay": ["N152–Ta74"]}, "outcome": "One saddle was found on the path.", "doubts": ["Some of these results are doubtful; see the notes after them."], "values": [{"quantity": "energy of the highest saddle, from the surface before it", "eV": {"r²SCAN+rVV10": 1.7, "optB88-vdW": 1.61, "rev-vdW-DF2": 1.57, "RPBE": 1.74}, "agreement": "The slab's 3 methods with dispersion agree on the sign, and span 0.13 eV, or 8% of r²SCAN+rVV10's value. RPBE, without dispersion, has the same sign as r²SCAN+rVV10."}, {"quantity": "reaction energy with all the products on the surface, from the surface before it", "eV": {"r²SCAN+rVV10": 1.32, "optB88-vdW": 1.17, "rev-vdW-DF2": 1.22, "RPBE": 1.27}, "agreement": "The slab's 3 methods with dispersion agree on the sign, and span 0.15 eV, or 11% of r²SCAN+rVV10's value. RPBE, without dispersion, has the same sign as r²SCAN+rVV10."}], "notes": ["In optB88-vdW the atoms' moments differ much from r²SCAN+rVV10's in the surface before the step, the saddle and the path's end.", "In rev-vdW-DF2 the atoms' moments differ much from r²SCAN+rVV10's in the surface before the step, the saddle and the path's end.", "In RPBE the atoms' moments differ much from r²SCAN+rVV10's in the saddle and the path's end."], "states": [{"state": "the path's start", "is": "a minimum", "energy_eV": 0.0, "lengths_Å": {"Si139–C140": 1.83, "Si139–Ta75": 4.53, "N152–Ta74": 2.42}}, {"state": "the saddle", "is": "a saddle", "energy_eV": 1.7, "lengths_Å": {"Si139–C140": 2.27, "Si139–Ta75": 4.64, "N152–Ta74": 2.36}, "imaginary_wavenumber_per_cm": 141, "bonded_neighbours_Å": {"Ta74": "N89 2.09, N90 2.18, N86 2.19, N58 2.21, N152 2.36, N85 2.36", "Ta75": "N59 2.09, N91 2.14, N90 2.19, N86 2.24, N87 2.29", "Si139": "N152 1.88, C143 1.91, C147 1.91, C140 2.27, Ta78 2.72", "C140": "H142 1.09, H141 1.09, Ta77 2.18, Ta78 2.45, Si139 2.27", "N152": "C153 1.47, C151 1.47, Si139 1.88, Ta74 2.36"}, "bader_charges_e": {"Ta74": 2.07, "Ta75": 1.88, "Si139": 2.17, "C140": -0.79, "N152": -1.43}, "moments_muB": {"cell": 0.19, "Ta74": 0.0, "Ta75": 0.04, "Si139": 0.0, "C140": 0.0, "N152": 0.0}, "work_function_eV": 2.55, "dipole_e_Å": 0.9, "other_bonds_since_the_reactants": "Ta77–C140 and Ta78–Si139 formed"}, {"state": "the path's end", "is": "a minimum", "energy_eV": 1.32, "lengths_Å": {"Si139–C140": 2.95, "Si139–Ta75": 4.29, "N152–Ta74": 2.36}, "bonded_neighbours_Å": {"Ta74": "N89 2.12, N90 2.14, N86 2.18, N58 2.22, N152 2.36, N85 2.37", "Ta75": "N59 2.08, N91 2.12, N90 2.23, N87 2.24, N86 2.25", "Si139": "N152 1.89, C143 1.90, C147 1.90, Ta78 2.63", "C140": "H142 1.08, H141 1.10, Ta77 2.19, Ta78 2.25", "N152": "C153 1.47, C151 1.47, Si139 1.89, Ta74 2.36"}, "bader_charges_e": {"Ta74": 2.09, "Ta75": 1.89, "Si139": 1.89, "C140": -0.76, "N152": -1.42}, "moments_muB": {"cell": 0.03, "Ta74": 0.01, "Ta75": 0.08, "Si139": 0.0, "C140": 0.0, "N152": 0.0}, "work_function_eV": 2.71, "dipole_e_Å": 0.77, "other_bonds_since_the_reactants": "Ta77–C140 and Ta78–Si139 formed"}], "vibrations_at_its_top": {"method": "r²SCAN+rVV10, harmonic, with imaginary wavenumbers written as negative", "moving_atoms": "C2H5SiTa", "zero_point_energy_less_the_reactants_eV": -0.03, "wavenumbers_per_cm": [3131, 3120, 3077, 3018, 2997, 1447, 1439, 1343, 1224, 908, 845, 791, 743, 652, 614, 544, 430, 396, 314, 301, 275, 244, 215, 168, 150, 134, -107]}, "positions_Å": {"the saddle": "N58 10.82 7.58 8.11; N59 10.86 11.05 8.07; Ta74 10.93 7.82 10.31; Ta75 10.92 10.84 10.15; Ta77 13.93 4.87 10.41; Ta78 13.87 7.60 10.50; N85 9.25 6.16 10.35; N86 9.32 9.30 10.38; N87 9.29 12.43 10.33; N89 12.17 6.14 10.46; N90 12.48 9.35 10.49; N91 12.37 12.36 10.58; Si139 12.90 7.79 13.03; C140 14.01 5.94 12.31; H141 14.93 6.04 12.90; H142 13.22 5.56 12.95; C143 13.28 9.58 13.56; C147 13.01 7.12 14.81; C151 10.41 6.51 13.17; N152 11.05 7.74 12.66; C153 10.36 8.85 13.33", "the path's end": "N58 10.81 7.56 8.09; N59 10.88 11.05 8.08; Ta74 10.93 7.84 10.28; Ta75 10.89 10.87 10.15; Ta77 13.99 4.83 10.38; Ta78 13.97 7.60 10.81; N85 9.27 6.15 10.35; N86 9.31 9.29 10.39; N87 9.28 12.43 10.34; N89 12.31 6.23 10.39; N90 12.46 9.32 10.44; N91 12.32 12.37 10.62; Si139 12.77 8.32 13.04; C140 14.28 5.91 12.26; H141 15.31 5.88 12.65; H142 13.62 5.81 13.11; C143 12.54 10.13 13.57; C147 13.14 7.63 14.78; C151 10.83 6.36 13.10; N152 11.02 7.75 12.64; C153 9.96 8.52 13.29"}, "notes_on_the_results": {"doubts": ["The single point of the surface before the step, whose energy is the one used, lies 0.05 eV below the run that made its structure, so the two are probably in different electronic states.", "The single point of the path's start, whose energy is the one used, lies 0.05 eV below the run that made its structure, so the two are probably in different electronic states.", "The single point of the saddle has a force of 0.17 eV/Å, where the run that made its structure had 0.02. That run had no spin, and the single point has moments.", "The single point of the path's end has a force of 0.21 eV/Å, where the run that made its structure had 0.02. That run had no spin, and the single point has moments.", "The program warned of the electronic state or energy of the path's end (changed order)."]}}], "rates": {"about": "Rates are by transition-state theory, from each named method's energies on r²SCAN+rVV10's structures, with a value for each temperature. The spread is the range of the methods' logarithms. rev-vdW-DF2 and optB88-vdW are close kin, so their agreement shows little. Gases are ideal, with their translation, rigid rotation, symmetry number and spin. Calculated vibrations are r²SCAN+rVV10's harmonic ones, of the whole molecule and of the surface's light atoms that it engages. A small imaginary one counts as real, and any under 50 cm⁻¹ is raised to that. Estimated vibrations come from a rule of ours, which turns a gas's rigid motions into soft vibrations and is fitted to calculated ones, so their prefactors are only typical ones. On 919 calculated states, most of them outside that fit, it misses the free energy's thermal part by 12% on average (about 13-fold in a rate at 280 °C), and by far more with bulky ligands, so it's shifted to match a like calculated state where there is one. “At once” marks a constant over kT/h, about 10¹³ s⁻¹, where this theory fails and no spread is given. A reaction's rate is how fast an unreacted site is converted for good, if that were its only reaction. A product can fall back until its by-product leaves, or until a further step uses it up, which is assumed to take a second. Only the time that a site spends unreacted is counted, so a rate can exceed that step's. Tunnelling, other conformers and a weakly bound molecule's free gliding are left out, so the spread isn't the whole error. These are single steps on an ideal face, and not rates of growth.", "celsius": [150, 250, 350, 450], "reactions": [{"equation": "C₅H₁₄NSi* → CH₂* + C₄H₁₂NSi*", "note": "By r²SCAN+rVV10 at 150 °C its product mostly falls back, so its rate rests on the assumed further step, and would be higher if that is quicker, as when its parts move apart on the metal or one of them desorbs.", "vibrations": "calculated and estimated", "over_its_transition_state": {"log10_prefactor_per_second_at_250_C": 12.8, "arrhenius_activation_energy_eV_at_250_C": {"r²SCAN+rVV10": 1.69, "rev-vdW-DF2": 1.56, "optB88-vdW": 1.6}, "log10_rate_constant_per_second": {"r²SCAN+rVV10": [-7.3, -3.5, -0.9, 1.0], "rev-vdW-DF2": [-5.8, -2.2, 0.2, 1.9], "optB88-vdW": [-6.3, -2.7, -0.2, 1.6], "spread": [1.5, 1.3, 1.1, 0.9]}}, "log10_reverse_rate_constant_per_second": {"r²SCAN+rVV10": [8.4, 9.4, 10.0, 10.5], "rev-vdW-DF2": [8.8, 9.7, 10.3, 10.7], "optB88-vdW": [7.6, 8.7, 9.5, 10.1], "spread": [1.2, 1.0, 0.8, 0.6]}, "log10_rate_of_first_reaching_its_product_per_site_per_second": {"r²SCAN+rVV10": [-7.3, -3.5, -0.9, 1.0], "rev-vdW-DF2": [-5.8, -2.2, 0.2, 1.9], "optB88-vdW": [-6.3, -2.7, -0.2, 1.6], "spread": [1.5, 1.3, 1.1, 0.9]}, "log10_rate_per_site_per_second": {"r²SCAN+rVV10": [-15.8, -12.9, -10.9, -9.5], "rev-vdW-DF2": [-14.5, -11.9, -10.1, -8.8], "optB88-vdW": [-13.9, -11.4, -9.7, -8.4], "spread": [1.9, 1.5, 1.2, 1.1]}}]}, "notes_on_the_results": {"doubts": ["In C₅H₁₄NSi* → CH₂* + C₄H₁₂NSi* nothing was followed to the gas. Its products lie where the path ended, which may be far above their lowest places. So the molecule may decompose nearly as fast as it crosses that top.", "The single point of the surface alone, whose energy is the one used, lies 0.05 eV below the run that made its structure, so the two are probably in different electronic states."]}, "run_times": ["r²SCAN+rVV10 relaxation, with the learned potential PET-MAD choosing the steps (159 atoms): 1,205 s on 16 vCPUs (Intel Xeon).", "r²SCAN+rVV10 single point, with a search for lower electronic states, 4 runs (159 atoms): 3,543 to 4,370 s each on 32 vCPUs (AMD EPYC).", "search for the step's paths with the learned potential PET-MAD and D3(BJ) (159 atoms): 2,509 s on 32 vCPUs (Intel Xeon).", "r²SCAN+rVV10 search for saddles and their ends in the DFT code, with the learned potential PET-MAD choosing the steps (159 atoms): 39,678 s on 16 vCPUs (Intel Xeon).", "rev-vdW-DF2 single point, with a search for lower electronic states (159 atoms): 719 s on 32 vCPUs (Intel Xeon).", "optB88-vdW single point, with a search for lower electronic states (159 atoms): 464 s on 32 vCPUs (AMD EPYC).", "RPBE single point, with a search for lower electronic states (159 atoms): 1,269 s on 32 vCPUs (AMD EPYC).", "rev-vdW-DF2 single points on 2 structures in the DFT code, with a search for lower electronic states (159 atoms): 1,008 s on 32 vCPUs (AMD EPYC).", "optB88-vdW single points on 2 structures in the DFT code, with a search for lower electronic states (159 atoms): 1,920 s on 32 vCPUs (AMD EPYC).", "RPBE single points on 2 structures in the DFT code, with a search for lower electronic states (159 atoms): 2,773 s on 32 vCPUs (AMD EPYC).", "r²SCAN+rVV10 force constants by finite differences in the DFT code, 2 runs (159 atoms): 5,074 to 5,306 s each on 16 vCPUs (AMD EPYC)."]}